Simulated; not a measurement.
{"formula": "Co2Ti3P6TeO24", "space_group": "R3", "property": "electric field gradients and quadrupole couplings", "method": {"name": "r²SCAN+U (U = 2.3 eV on Co and 1.4 eV on Ti)", "program": "dft", "known_error": "In our tests on 74 crystals, none a known magnet or with a U, 83 quadrupole couplings lay typically 10% from the measured ones, but small ones can be far off, and in four salts with nearly degenerate d orbitals Fe's Mössbauer splittings were mostly 1.6 to 3 times too large."}, "notes": ["The gradients are for atoms at rest. Vzz is the tensor's principal value of largest size. A coupling is the size of eQVzz/h, for the isotope's tabulated quadrupole moment Q (Stone, IAEA, INDC(NDS)-0833, 2021). A site's number counts its element's sites in the structure's order.", "Spin–orbit coupling is left out, which can move the gradients at and beside Te. In our tests it moved some heavy elements' by next to nothing, and Bi's in Bi₂Se₃ by over half.", "The gradients are those of the magnetic state, whose order, uneven filling of the orbitals or slight distortion can give a site a gradient or an asymmetry that the structure's symmetry forbids. Where it makes a site's atoms differ, the largest is given. An NQR line leaves out the hyperfine field of that order, which would split it.", "The remaining notes are on the crystal's structure and ground state.", "In our tests on oxides, the gap in r²SCAN with a U missed measured ones by 0.5 eV on average, and was about as often too wide as too narrow.", "r²SCAN+U can choose the wrong magnetic order, or give one to a crystal that really has none."], "caution": "Some of these results are doubtful; see the notes after them.", "structure": {"cell": {"a": 8.736, "c": 20.266}, "sites": [["Co", "3a", 0, 0, -0.004], ["Co", "3a", 0, 0, 0.4961], ["Ti", "3a", 0, 0, 0.1301], ["Ti", "3a", 0, 0, 0.3445], ["Ti", "3a", 0, 0, 0.6374], ["P", "9b", -0.0004, 0.704, 0.2381], ["P", "9b", 0.0292, 0.3546, 0.4102], ["Te", "3a", 0, 0, 0.8413], ["O", "9b", -0.0034, 0.1636, 0.4108], ["O", "9b", 0.0006, 0.8105, 0.2982], ["O", "9b", 0.0221, 0.8391, 0.9139], ["O", "9b", 0.098, 0.4204, 0.4797], ["O", "9b", 0.131, 0.6678, 0.8421], ["O", "9b", 0.1563, 0.4665, 0.3565], ["O", "9b", 0.1624, 0.4822, 0.7309], ["O", "9b", 0.1592, 0.6752, 0.2368]], "relaxed_in": "r²SCAN+U (U = 2.3 eV on Co and 1.4 eV on Ti)", "starting_structure": "a calculated one from the Alexandria database"}, "values": {"sites": {"Co1": {"Vzz_1e21_V_per_m2": 7.73, "asymmetry": 0.0, "Vzz_axis": "along c", "isotope": "59Co", "quadrupole_coupling_size_MHz": 78.5, "highest_NQR_line_MHz": 16.8}, "Co2": {"Vzz_1e21_V_per_m2": 7.16, "asymmetry": 0.0, "Vzz_axis": "along c", "isotope": "59Co", "quadrupole_coupling_size_MHz": 72.7, "highest_NQR_line_MHz": 15.6}, "Ti1": {"Vzz_1e21_V_per_m2": -6.24, "asymmetry": 0.0, "isotope": "49Ti", "quadrupole_coupling_size_MHz": 37.3, "highest_NQR_line_MHz": 7.98}, "Ti2": {"Vzz_1e21_V_per_m2": 0.28, "asymmetry": 0.0, "isotope": "49Ti", "quadrupole_coupling_size_MHz": 1.7, "highest_NQR_line_MHz": 0.364}, "Ti3": {"Vzz_1e21_V_per_m2": -8.48, "asymmetry": 0.0, "isotope": "49Ti", "quadrupole_coupling_size_MHz": 50.6, "highest_NQR_line_MHz": 10.9}, "P1": {"Vzz_1e21_V_per_m2": 2.36, "asymmetry": 0.79}, "P2": {"Vzz_1e21_V_per_m2": 1.11, "asymmetry": 0.59}, "Te": {"Vzz_1e21_V_per_m2": -8.09, "asymmetry": 0.0}, "O1": {"Vzz_1e21_V_per_m2": 9.04, "asymmetry": 0.66, "isotope": "17O", "quadrupole_coupling_size_MHz": 5.6, "highest_NQR_line_MHz": 1.57}, "O2": {"Vzz_1e21_V_per_m2": 9.78, "asymmetry": 0.01, "isotope": "17O", "quadrupole_coupling_size_MHz": 6.05, "highest_NQR_line_MHz": 1.82}, "O3": {"Vzz_1e21_V_per_m2": -11.6, "asymmetry": 0.99, "isotope": "17O", "quadrupole_coupling_size_MHz": 7.18, "highest_NQR_line_MHz": 1.9}, "O4": {"Vzz_1e21_V_per_m2": 9.24, "asymmetry": 0.41, "isotope": "17O", "quadrupole_coupling_size_MHz": 5.72, "highest_NQR_line_MHz": 1.67}, "O5": {"Vzz_1e21_V_per_m2": 9.62, "asymmetry": 0.08, "isotope": "17O", "quadrupole_coupling_size_MHz": 5.96, "highest_NQR_line_MHz": 1.79}, "O6": {"Vzz_1e21_V_per_m2": 9.68, "asymmetry": 0.02, "isotope": "17O", "quadrupole_coupling_size_MHz": 5.99, "highest_NQR_line_MHz": 1.8}, "O7": {"Vzz_1e21_V_per_m2": 9.85, "asymmetry": 0.54, "isotope": "17O", "quadrupole_coupling_size_MHz": 6.1, "highest_NQR_line_MHz": 1.74}, "O8": {"Vzz_1e21_V_per_m2": 9.8, "asymmetry": 0.55, "isotope": "17O", "quadrupole_coupling_size_MHz": 6.07, "highest_NQR_line_MHz": 1.73}}}, "ground_state": {"method": "r²SCAN+U", "program": "dft", "energy_above_hull_meV_per_atom": 92, "magnetic_order": "ferrimagnetic", "kind_of_order_is_decided_in_this_method": false}, "notes_on_the_results": {"notes": ["By Löwdin's projections, Co1's d orbitals hold 7.28 electrons, and dxy + dx²−y² − (dxz + dyz)/2 − dz² is +0.34, with z along the axis of Vzz; Co2's d orbitals hold 7.27 electrons, and dxy + dx²−y² − (dxz + dyz)/2 − dz² is +0.38, with z along the axis of Vzz. These counts move charge from anions to cations, so they compare only between sites with like neighbours, and to about 0.03 electron. A positive imbalance makes Vzz more positive, but uneven p orbitals, which aren't counted, often outweigh it.", "Where the asymmetry is near 1, Vzz's sign and axis say little.", "The remaining notes are on the crystal's structure and ground state.", "The magnetic order is undecided, since the lowest states are too close to rank with confidence.", "The electrons with a U may settle in several states, and this is the lowest that a search found in this cell."]}, "run_times": {"this_property": ["r²SCAN+U single point with electric field gradients (36 atoms, 98 k-points, spin-polarised): 98 s on 16 vCPUs (AMD EPYC).", "r²SCAN+U single point (36 atoms, 98 k-points, spin-polarised): 82 s on 16 vCPUs (AMD EPYC).", "Together these used 48 vCPU-minutes."]}}